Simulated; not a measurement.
{"formula": "Nb2Ni2Ir", "space_group": "P4/mbm", "property": "relaxed structure and formation energy", "method": {"name": "r²SCAN", "program": "dft", "known_error": "On alloys and other crystals with few anions or none in our tests, it missed measured formation enthalpies by 0.05 eV per atom and volumes by 1.5% on average. Its competing phases and elements may have used any of our builds. Put on one zero, their energies agreed within 0.13 meV per atom in nine of ten, but about one magnetic run in fifty ended in another state."}, "notes": ["A learned potential took the relaxation's first steps, and DFT finished it. No distortion of lower symmetry was looked for, except any that an order of spins or orbitals brings, so the crystal may be unstable against one.", "The values with spin–orbit coupling rest on a further run, with no atom moved. All the others leave it out.", "The hull is built from a list of measured and predicted phases of these elements, in the same method. Most of those were relaxed by a learned potential and then loosely by DFT, which in a few left the potential's cell as it was.", "In our tests the cohesive energies of 22 transition metals missed by 0.4 eV per atom on average, and a compound carries its elements' errors in proportion.", "The states at the Fermi level are averaged over about 0.1 eV.", "The formation energy is relative to bcc Nb, ferromagnetic fcc Ni and fcc Ir.", "Our list of phases has no other structure of this formula, so none was compared."], "values": {"formation_energy_eV_per_atom": -0.388, "energy_above_hull_meV_per_atom": 32, "cohesive_energy_eV_per_atom": 6.25, "band_gap_eV": 0.0, "states_at_fermi_level_per_eV_per_atom": 0.38, "unenhanced_sommerfeld_coefficient_mJ_per_K2_per_mol_of_atoms": 0.89, "density_g_per_cm3": 11.7, "volume_Å3_per_atom": 14.06, "magnetic_order": "none", "formation_energy_with_spin_orbit_eV_per_atom": -0.391, "band_gap_with_spin_orbit_eV": 0.0, "states_at_fermi_level_with_spin_orbit_per_eV_per_atom": 0.39, "dimensions_of_bonding": 3, "is_polar": false, "nearest_neighbours_Å": {"Ni–Ni": 2.36, "Nb–Ni": 2.44, "Ni–Ir": 2.65}, "neighbours": {"Nb": "6 Ni (2 at 2.44 and 4 at 2.58 Å), 4 Ir at 2.92 Å and 2 Nb at 3.13 Å", "Ni": "1 Ni at 2.36 Å, 6 Nb (2 at 2.44 and 4 at 2.58 Å) and 2 Ir at 2.65 Å", "Ir": "4 Ni at 2.65 Å, 8 Nb at 2.92 Å and 2 Ir at 3.13 Å"}, "lowest_mixture_of_other_formulas": [{"formula": "NbNi2Ir", "space_group": "Cmcm", "share_of_atoms": 0.5, "formation_energy_eV_per_atom": -0.436, "structure_is_from": "OQMD"}, {"formula": "Nb3Ir", "space_group": "Pm-3n", "share_of_atoms": 0.3, "formation_energy_eV_per_atom": -0.487, "structure_is_from": "the Materials Project"}, {"formula": "NbNi3", "space_group": "Pmmn", "share_of_atoms": 0.2, "formation_energy_eV_per_atom": -0.281, "structure_is_from": "the Materials Project"}], "energy_above_that_mixture_meV_per_atom": 32}, "structure": {"cell": {"a": 6.699, "c": 3.134}, "sites": [["Nb", "4g", 0.1772, 0.6772, 0], ["Ni", "4h", 0.3753, 0.8753, 0.5], ["Ir", "2b", 0, 0, 0.5]], "relaxed_in": "r²SCAN", "before_relaxation": {"source": "a calculated one from the Alexandria database", "space_group": "P4/mbm", "cell": {"a": 6.751, "c": 3.174}, "sites": [["Nb", "4g", 0.1769, 0.6769, 0], ["Ni", "4h", 0.3751, 0.8751, 0.5], ["Ir", "2b", 0, 0, 0.5]]}}, "notes_on_the_results": {"notes": ["No lower state came from starting with parallel spins."]}, "run_times": {"relaxation_and_ground_state": ["The learned potential PET-OMat, first guess at the structure, which DFT may not use (10 atoms): 9 s on 4 vCPUs (AMD EPYC).", "r²SCAN single point, 5 runs (10 atoms): from 8 s (216 k-points, light settings) to 16 s (648 k-points) on 4 vCPUs (AMD EPYC), summing to 60 s.", "r²SCAN relaxation (10 atoms, 252 k-points, 6 steps): 17 s on 4 vCPUs (AMD EPYC).", "r²SCAN single point with band energies (10 atoms, 350 k-points, bands at 168 k-points): 6 s on 16 vCPUs (AMD EPYC).", "r²SCAN single point with density of states (10 atoms, 225 k-points, 1,800-point k-mesh for the density of states): 6 s on 16 vCPUs (AMD EPYC).", "r²SCAN+SOC single point with density of states (10 atoms, 225 k-points, 1,800-point k-mesh for the density of states): 32 s on 16 vCPUs (AMD EPYC).", "Together these used 17 vCPU-minutes."]}}